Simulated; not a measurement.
{"formula": "Ge", "crystal": "Ge", "space_group": "Fd-3m", "property": "how much a point defect lowers the lattice thermal conductivity", "of": {"defect": "Se on Ge's site", "site": "8a (0.125, 0.125, 0.125)", "charge": 1, "unpaired_electrons": 1, "guest's_distance_from_that_site_in_r²SCAN_Å": 0.0, "masses_amu": {"Se": 79.0, "Ge": 72.6}, "1e20_per_cm3_as_percent_of_the_atoms": 0.23}, "series": ["Defects on Ge's site in Ge, at a charge of +1, as scatterers of heat", "Se on Ge's site in Ge, at each charge, as a scatterer of heat", "Se on Ge's site in different crystals, at a charge of +1, as a scatterer of heat"], "method": {"programs": "VASP 6.6.1 for the forces, phono3py 4.13 for three-phonon scattering and the Boltzmann equation, FourPhonon 1.3 for four-phonon scattering, and our own scripts for the sum over the three lowest branches, isotope scattering (by Tamura's formula), relaxations, force constants and T-matrix", "steps": ["The defect's spin and starting structure were taken from a separate search of ours in VASP, among several structures. By that search's energies in r²SCAN, set against HSE06's band edges, this is its stable charge for Fermi levels from 0.18 to 0.52 eV above the valence-band top, in a gap of 0.76 eV.", "It was relaxed in r²SCAN in supercells of 64 and 216 sites, and from r²SCAN's structure in HSE06 and in PBEsol in 64, each at that method's own lattice constants, in a uniform background charge, with its spin held. Since one k-point can distort a defect in the small supercell, r²SCAN relaxed it there with 4 symmetric ones, and the force that one alone then leaves was taken out of the other two methods' relaxations. Its distances and stretching constants are given for the large supercell in r²SCAN, and for the small one in the other two. ", "In each of those, force constants were calculated for the guest and its first neighbours, and for any far-moved or spin-bearing atoms and their neighbours, by moves of ±0.02 Å, with symmetry used for equivalent atoms. In r²SCAN's small supercell that was done for the nearest 17 atoms, out to about the second neighbours, and every method takes the outer ones' part from there. HSE06 and PBEsol take the change from the small supercell to the large one from r²SCAN. Further out, to about 11 Å, the change in the force constants comes from the defect's strain and the pure crystal's third-order constants.", "Each phonon's rate of scattering is the T-matrix's, which holds to all orders for one defect in an endless crystal (after Mingo and others, 2010). It's averaged over the defect's orientations, multiplied by the concentration, and added to the phonon's other rates. A rate that is given for a frequency is a weighted mean over the phonons within about 12% of it, each scaled to it as the fourth power (or within about 20% and as the square, for the pure crystal's). So near a sharp resonance it can be far from the rate at that very frequency. Mass and bonds interfere, so their separate parts don't add up to the whole. A resonance here is a frequency at which one scattering channel's phase shift rises through an odd multiple of π/2, where that channel scatters as strongly as it can. It may be sharp or very broad, and is counted only if the shift goes on by at least 0.1π before it falls back. The shifts are found with the crystal's spectrum smoothed over about 0.2% of its highest frequency, so a resonance that needs a sharper feature of that spectrum, such as a flat band's edge, isn't counted. In 200 tests on coarser grids of frequencies and wavevectors, 96% gave the same result within 3%. In the others the lowest resonance moved by up to 60%, or was found on only one grid.", "The pure crystal was relaxed in each method, at 0 K and with no thermal expansion. HSE06's was relaxed in r²SCAN with the hybrid's change in the forces and stress added, as found in a supercell of 64 atoms.", "Its harmonic force constants come from moving each atom by ±0.02 Å, in r²SCAN in a supercell of 216 atoms. HSE06's and PBEsol's are those, plus the method's own difference from r²SCAN in 64 atoms. Each supercell has one k-point, away from Γ, and a cutoff of 420 eV. The host's Ge has its d shell in the PAW core.", "Its third- and fourth-order constants were fitted to the forces in small, randomly shaken supercells, in r²SCAN and in PBEsol. HSE06 has no fit of its own. It takes r²SCAN's, with the third order multiplied by 1.01, the ratio of the two methods' cubic forces in one shaken supercell.", "The conductivity is the lattice's alone, with three-phonon, four-phonon and natural isotope scattering, and is a mean over directions unless one is named. Relaxation times were summed over a mesh of 29,791 wavevectors, except in the three lowest branches, which our own script summed over 6,000 distinct ones that crowd towards Γ. There the three- and four-phonon rates are interpolated, with the three-phonon ones near Γ calculated on meshes two and four times as fine. For longer waves than were calculated, both are taken to fall as the square of the frequency. What the full solution of the Boltzmann equation adds to the relaxation times' result was taken from a mesh of 9,261 wavevectors, and the tunnelling between branches was added."], "known_error": "This method missed our pass mark against measurements at 300 K. For 11 impurities that give few free carriers, r²SCAN's added thermal resistivity is typically off by a factor of 1.6, either way, where the mark was 1.5. The worst three are off by 2.5 to 3, and the conductivity itself typically by 22%. Of 21 pairs of their samples that differ clearly, 15 are in the right order. A twelfth impurity gave no result. It's much worse for dopants that give free carriers. For five in Si, 3C-SiC and GaN, the measured added resistivity is typically four times r²SCAN's, and can be far more, probably because the carriers' own scattering is left out. So these values aren't those of a crystal with that many free carriers. The change in the force constants is cut off beyond the nearest atoms, in every method alike. Against r²SCAN's own forces for a frozen sound wave, on ten dopants, that put the bonds' part of the scattering off by about 10% in the middle of the acoustic band, and by a typical factor of 1.5 (2.7 at worst) at the lowest frequencies tested, either way. Against published calculations of 12 defects, r²SCAN's added resistivity is within 40% for nine. For three shallow dopants it's about two to four times smaller than theirs, which we haven't explained."}, "results": {"r²SCAN": {"mean_conductivity_at_300_K_without_free_carriers_W_per_m_K": {"pure": 57.9, "1e17 per cm³": 57.9, "1e18 per cm³": 57.3, "1e19 per cm³": 52.9, "1e20 per cm³": 35.1, "1e21 per cm³": 12.6}, "defects_per_cm3_that_lower_it_by": {"a tenth": 1.2e+19, "half": 1.8e+20}, "with_1e20_defects_per_cm3": {"fall_at_300_K_percent": 39, "added_thermal_resistivity_at_300_K_m_K_per_kW": 11, "conductivity_at_300_K_with_part_of_the_scattering_W_per_m_K": {"the change of mass alone": 57.7, "the change of the bonds alone": 35.5}, "other_conductivities_W_per_m_K": {"at 200 K": {"pure": 90.7, "with_defects": 47.6}, "at 400 K": {"pure": 42.4, "with_defects": 28.0}, "at 600 K": {"pure": 27.0, "with_defects": 19.9}, "with boundaries that limit free paths to 20 nm, at 300 K": {"pure": 8.64, "with_defects": 7.05}, "with boundaries that limit free paths to 100 nm, at 300 K": {"pure": 19.9, "with_defects": 13.4}, "with boundaries that limit free paths to 1000 nm, at 300 K": {"pure": 37.5, "with_defects": 21.7}}, "below_which_half_of_the_heat_is_carried_by_relaxation_times_at_300_K": {"frequency_THz": {"pure": 1.7}, "free_path_nm": {"pure": 270}}, "mean_scattering_rates_of_phonons_at_300_K_per_ns": {"0.5 THz": {"by_their_mass_alone": 8.4e-05, "in_the_pure_crystal": 0.72}, "1 THz": {"by_their_mass_alone": 0.0015, "in_the_pure_crystal": 3.2}, "1.5 THz": {"by_their_mass_alone": 0.011, "in_the_pure_crystal": 8.7}, "2 THz": {"by_their_mass_alone": 0.097}, "3 THz": {"by_their_mass_alone": 0.25, "in_the_pure_crystal": 58}, "4 THz": {"by_their_mass_alone": 0.1, "in_the_pure_crystal": 55}}}, "lowest_resonance": {"frequency_THz": 4.6}, "the_guest's_neighbours": [{"to": "4 Ge", "distance_Å": 2.62, "stretching_constant_eV_per_Å2": 1.9}], "Ge's_neighbours_in_the_pure_crystal": [{"to": "4 Ge", "distance_Å": 2.46, "stretching_constant_eV_per_Å2": 6.8}], "principal_stiffnesses_against_moving_that_atom_alone_eV_per_Å2": {"Se": [5.4, 5.4, 5.4], "Ge in the pure crystal": [11.7, 11.7, 11.7]}}, "HSE06": {"mean_conductivity_at_300_K_without_free_carriers_W_per_m_K": {"pure": 63.6, "1e17 per cm³": 63.6, "1e18 per cm³": 62.9, "1e19 per cm³": 57.9, "1e20 per cm³": 38.0, "1e21 per cm³": 13.5}, "defects_per_cm3_that_lower_it_by": {"a tenth": 1.1e+19, "half": 1.7e+20}, "with_1e20_defects_per_cm3": {"fall_at_300_K_percent": 40, "added_thermal_resistivity_at_300_K_m_K_per_kW": 11, "conductivity_at_300_K_with_part_of_the_scattering_W_per_m_K": {"the change of mass alone": 63.4, "the change of the bonds alone": 38.4}, "other_conductivities_W_per_m_K": {"at 200 K": {"pure": 99.6, "with_defects": 51.4}, "at 400 K": {"pure": 46.5, "with_defects": 30.4}, "at 600 K": {"pure": 29.7, "with_defects": 21.7}, "with boundaries that limit free paths to 20 nm, at 300 K": {"pure": 8.86, "with_defects": 7.21}, "with boundaries that limit free paths to 100 nm, at 300 K": {"pure": 20.7, "with_defects": 13.8}, "with boundaries that limit free paths to 1000 nm, at 300 K": {"pure": 39.8, "with_defects": 22.6}}, "below_which_half_of_the_heat_is_carried_by_relaxation_times_at_300_K": {"frequency_THz": {"pure": 1.7}, "free_path_nm": {"pure": 320}}, "mean_scattering_rates_of_phonons_at_300_K_per_ns": {"0.5 THz": {"by_their_mass_alone": 8e-05, "in_the_pure_crystal": 0.64}, "1 THz": {"by_their_mass_alone": 0.0015, "in_the_pure_crystal": 2.8}, "1.5 THz": {"by_their_mass_alone": 0.01, "in_the_pure_crystal": 8.0}, "3 THz": {"by_their_mass_alone": 0.25, "in_the_pure_crystal": 58}, "4 THz": {"by_their_mass_alone": 0.13, "in_the_pure_crystal": 53}}}, "lowest_resonance": {"frequency_THz": 4.8}, "the_guest's_neighbours": [{"to": "4 Ge", "distance_Å": 2.6, "stretching_constant_eV_per_Å2": 2.3}], "Ge's_neighbours_in_the_pure_crystal": [{"to": "4 Ge", "distance_Å": 2.46, "stretching_constant_eV_per_Å2": 7.2}], "principal_stiffnesses_against_moving_that_atom_alone_eV_per_Å2": {"Se": [5.9, 5.9, 5.9], "Ge in the pure crystal": [12.1, 12.1, 12.1]}}, "PBEsol": {"mean_conductivity_at_300_K_without_free_carriers_W_per_m_K": {"pure": 48.4, "1e17 per cm³": 48.4, "1e18 per cm³": 48.1, "1e19 per cm³": 45.6, "1e20 per cm³": 33.2, "1e21 per cm³": 13.6}, "defects_per_cm3_that_lower_it_by": {"a tenth": 1.9e+19, "half": 2.8e+20}, "with_1e20_defects_per_cm3": {"fall_at_300_K_percent": 31, "added_thermal_resistivity_at_300_K_m_K_per_kW": 9.5, "conductivity_at_300_K_with_part_of_the_scattering_W_per_m_K": {"the change of mass alone": 48.3, "the change of the bonds alone": 33.4}, "other_conductivities_W_per_m_K": {"at 200 K": {"pure": 77.1, "with_defects": 46.8}, "at 400 K": {"pure": 35.0, "with_defects": 25.8}, "at 600 K": {"pure": 21.8, "with_defects": 17.5}, "with boundaries that limit free paths to 20 nm, at 300 K": {"pure": 7.3, "with_defects": 6.22}, "with boundaries that limit free paths to 100 nm, at 300 K": {"pure": 16.0, "with_defects": 11.9}, "with boundaries that limit free paths to 1000 nm, at 300 K": {"pure": 30.3, "with_defects": 20.0}}, "below_which_half_of_the_heat_is_carried_by_relaxation_times_at_300_K": {"frequency_THz": {"pure": 1.4}, "free_path_nm": {"pure": 370}}, "mean_scattering_rates_of_phonons_at_300_K_per_ns": {"0.5 THz": {"by_their_mass_alone": 0.00011, "in_the_pure_crystal": 0.77}, "1 THz": {"by_their_mass_alone": 0.0021, "in_the_pure_crystal": 3.5}, "1.5 THz": {"by_their_mass_alone": 0.02, "in_the_pure_crystal": 12}, "2 THz": {"by_their_mass_alone": 0.17, "in_the_pure_crystal": 34}, "3 THz": {"by_their_mass_alone": 0.25, "in_the_pure_crystal": 80}, "4 THz": {"by_their_mass_alone": 0.065, "in_the_pure_crystal": 99}}}, "lowest_resonance": "none up to 4.4 THz, below which over 90% of the pure crystal's heat is carried", "the_guest's_neighbours": [{"to": "4 Ge", "distance_Å": 2.61, "stretching_constant_eV_per_Å2": 2.5}], "Ge's_neighbours_in_the_pure_crystal": [{"to": "4 Ge", "distance_Å": 2.47, "stretching_constant_eV_per_Å2": 6.6}], "principal_stiffnesses_against_moving_that_atom_alone_eV_per_Å2": {"Se": [5.6, 5.6, 5.6], "Ge in the pure crystal": [10.9, 10.9, 10.9]}}}, "structure": {"host": {"cell_in_Å": {"r²SCAN": {"a": 5.68}, "HSE06": {"a": 5.675}, "PBEsol": {"a": 5.701}}, "sites_in_r²SCAN": [["Ge", "8a", 0.125, 0.125, 0.125]], "origin_choice": 2, "starting_structure": "a measured one from the Crystallography Open Database"}, "the_guest's_place_in_r²SCAN_as_fractions_of_the_cell": [0.125, 0.125, 0.125], "nearby_atoms_in_r²SCAN_in_Å_from_the_guest_with_x_along_a_and_y_in_the_plane_of_a_and_b": [["Se", 0.0, 0.0, 0.0], ["Ge", 1.51, -1.51, 1.51], ["Ge", 1.51, 1.51, -1.51], ["Ge", -1.51, 1.51, 1.51], ["Ge", -1.51, -1.51, -1.51], ["Ge", 0.03, 2.86, 2.86], ["Ge", 0.03, -2.86, -2.86], ["Ge", -2.86, -2.86, 0.03], ["Ge", -2.86, -0.03, 2.86], ["Ge", 2.86, 2.86, 0.03], ["Ge", 2.86, -0.03, -2.86], ["Ge", -0.03, 2.86, -2.86], ["Ge", -2.86, 0.03, -2.86], ["Ge", -2.86, 2.86, -0.03], ["Ge", -0.03, -2.86, 2.86], ["Ge", 2.86, -2.86, -0.03], ["Ge", 2.86, 0.03, 2.86]]}, "notes": {"on all the methods": ["These values are for this defect alone, spread at random, with no clusters or precipitates. The higher concentrations may be far more than the crystal can dissolve.", "A charged defect comes with free carriers or with other defects that balance its charge, and their own scattering is left out, as is any heat that carriers conduct. For a shallow dopant, the free carriers can scatter more than the dopant does.", "Scattering by the defect's spin, or by its hopping between equivalent distortions, is left out.", "Spin–orbit coupling is left out.", "In r²SCAN, the added resistivity at 1e20 per cm³ changes by 2% without the finest mesh of wavevectors, by relaxation times, and by 4.3% if the second neighbours' own force constants come from the strain alone.", "In the small supercell, one k-point leaves a force of up to 0.21 eV/Å in r²SCAN on the structure that was relaxed with several. So the defect feels its periodic images strongly there, and the other methods' differences from r²SCAN are less sure.", "The pure crystal's band gap closes, or nearly so, at Γ in PBEsol. The supercells' k-points avoid Γ, and have a gap.", "The pure crystal's own force constants and scattering rates were calculated once beforehand, in 178 core-hours, which the runs below leave out.", "VASP prints its BRMIX warning once in a charged cell's first, rough run, since that starts from neutral atoms' density. That one is harmless."], "on r²SCAN": ["Its highest filled level lies only 0.35 eV below the lowest empty one of that spin. The force constants are sensitive to that gap, and phonons may also scatter by exciting the electrons, which is left out.", "Left free, it lost some of the symmetry of r²SCAN's structure in the small supercell, but gained only 6 meV by that. The single k-point lacks that symmetry too and is the likely cause, so it was relaxed again with the symmetry held, and that is the structure used."], "on HSE06": ["Force constants that should be equal differ from their mean by up to 0.46 eV/Å², or 3.7% of a host atom's stiffness, so they are rough.", "Left free, it lost some of the symmetry of r²SCAN's structure in the small supercell, but gained under 1 meV by that. The single k-point lacks that symmetry too and is the likely cause, so it was relaxed again with the symmetry held, and that is the structure used."], "on PBEsol": ["Force constants that should be equal differ from their mean by up to 0.38 eV/Å², or 3.5% of a host atom's stiffness, so they are rough.", "Its highest filled level lies only 0.38 eV below the lowest empty one of that spin. The force constants are sensitive to that gap, and phonons may also scatter by exciting the electrons, which is left out.", "Left free, it lost some of the symmetry of r²SCAN's structure in the small supercell, but gained only 3 meV by that. The single k-point lacks that symmetry too and is the likely cause, so it was relaxed again with the symmetry held, and that is the structure used."]}, "run_times": ["r²SCAN relaxation in VASP, 3 runs (64 to 216 atoms): 587 to 1,153 s each on 32 vCPUs (AMD EPYC, Intel Xeon).", "r²SCAN relaxation in VASP (64 atoms): 178 s on 16 vCPUs (AMD EPYC).", "r²SCAN force constants in VASP, 4 runs (64 atoms): 1,108 to 2,019 s each on 16 vCPUs (AMD EPYC, Intel Xeon).", "the change in the force constants, and the supercell's stability, 14 runs: 1 to 3 s each on 4 vCPUs (AMD EPYC, Intel Xeon).", "r²SCAN force constants in VASP, 2 runs (216 atoms): 2,361 to 2,754 s each on 32 vCPUs (AMD EPYC).", "the change in the force constants, matched between the supercells, 3 runs: 3 s each on 4 vCPUs (AMD EPYC, Intel Xeon).", "the T-matrix, and the Boltzmann equation in phono3py, 3 runs: 363 to 463 s each on 16 vCPUs (AMD EPYC).", "the scattering's phase shifts, for any resonances, 3 runs: 97 to 120 s each on 16 vCPUs (AMD EPYC).", "HSE06 relaxation in VASP, 2 runs (64 atoms): 493 to 920 s each on 16 vCPUs (AMD EPYC, Intel Xeon).", "HSE06 single point, with the orbitals' phases, in VASP (64 atoms): 401 s on 16 vCPUs (Intel Xeon).", "HSE06 force constants in VASP, 5 runs (64 atoms): 1,115 to 2,187 s each on 16 vCPUs (AMD EPYC, Intel Xeon).", "PBEsol relaxation in VASP, 2 runs (64 atoms): 115 to 238 s each on 16 vCPUs (AMD EPYC, Intel Xeon).", "PBEsol force constants in VASP, 2 runs (64 atoms): 379 to 458 s each on 16 vCPUs (AMD EPYC, Intel Xeon)."]}